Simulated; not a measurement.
{"formula": "Sb(TeO3)Cl", "space_group": "Pnma", "property": "dielectric response", "method": {"name": "r²SCAN perturbation theory for the field, and r²SCAN+rVV10 finite displacements for the vibrations, at 0 K", "program": "dft", "known_error": "In our tests against measurements, in r²SCAN, electronic permittivities of main-group and closed-shell compounds were typically 4% too high (65 crystals)."}, "notes": ["The indices and the reflectance, at normal incidence, hold well below the gap and above the vibrations, and the polarisability is by Clausius and Mossotti's relation. A single permittivity is a mean over directions, and the single index and the reflectance follow from the mean electronic permittivity. The principal indices are listed lowest first, and the birefringence is their spread.", "Tensors have x along a and y in the plane of a and b, and a Born tensor is that of the atom at its site's listed position, with a row for each direction of the field. An element's sites are numbered in the structure's order.", "The listed frequencies are harmonic, at Γ and transverse, with each degenerate set given once, and a negative one is imaginary. Stability away from Γ wasn't calculated.", "The values leave out spin–orbit coupling.", "The remaining notes are on the crystal's structure and ground state.", "The gap in r²SCAN+rVV10 is typically 20 to 30% too narrow, by our tests."], "values": {"static_permittivity": null, "electronic_permittivity": 4.46, "ionic_permittivity": null, "refractive_index": 2.11, "principal_refractive_indices": [2.016, 2.107, 2.207], "birefringence": 0.191, "reflectance_below_the_gap": 0.128, "electronic_polarisability_Å3_per_formula_unit": 13.9, "static_permittivity_tensor": null, "electronic_permittivity_tensor": [[4.07, 0, 0], [0, 4.87, 0], [0, 0, 4.44]], "born_charges_e": [{"site": "Sb", "mean": 3.88, "tensor": [[3.48, 0, -1.18], [0, 4.03, 0], [-1.17, 0, 4.13]]}, {"site": "Te", "mean": 4.46, "tensor": [[3.6, 0, -0.34], [0, 5.65, 0], [-0.93, 0, 4.14]]}, {"site": "Cl", "mean": -1.77, "tensor": [[-1.44, 0, 0.47], [0, -2.1, 0], [0.52, 0, -1.75]]}, {"site": "O1", "mean": -2.23, "tensor": [[-1.87, 0, 1.5], [0, -1.56, 0], [1.48, 0, -3.25]]}, {"site": "O2", "mean": -2.17, "tensor": [[-1.88, 0.48, -0.22], [1.49, -3.01, -0.57], [0.29, -0.84, -1.63]]}], "infrared_active_frequencies_cm-1": [-27, 81, 85, 93, 95, 121, 126, 138, 143, 161, 174, 183, 193, 269, 301, 327, 422, 422, 440, 488, 515, 617, 649, 732, 765, 807], "permittivity_that_each_adds": null, "other_optical_frequencies_cm-1": [-50, 27, 47, 48, 49, 67, 74, 86, 96, 101, 108, 112, 127, 142, 149, 152, 154, 160, 166, 168, 189, 194, 194, 206, 273, 278, 281, 332, 347, 409, 422, 429, 459, 460, 503, 538, 616, 627, 628, 664, 760, 774, 792], "highest_polar_longitudinal_frequency_cm-1": 809}, "structure": {"cell": {"a": 11.17, "b": 5.409, "c": 7.197}, "sites": [["Sb", "4c", 0.2487, 0.25, 0.0773], ["Te", "4c", 0.4297, 0.25, 0.6761], ["Cl", "4c", 0.0787, 0.25, 0.4003], ["O", "4c", 0.2798, 0.25, 0.8003], ["O", "8d", 0.1249, 0.5027, 0.0075]], "relaxed_in": "r²SCAN+rVV10", "starting_structure": "a calculated one from the Materials Project"}, "ground_state": {"method": "r²SCAN+rVV10", "program": "dft", "energy_above_hull_meV_per_atom": 0, "magnetic_order": "none"}, "notes_on_the_results": {"notes": ["Light that passes straight through the layers has indices of 2.107 and 2.207, which differ by 0.101.", "The static permittivity is too unsure to count as a result. A vibration at Γ is imaginary, at 50i cm⁻¹, so in r²SCAN+rVV10 the crystal would distort, unless zero-point motion or heat holds it. The ions' response holds only at a minimum. Moving the atoms along the vibration at 50i cm⁻¹ would lower the space group to P2_12_12_1. From the electrons and the real vibrations alone, the static permittivity would be 12.5 along a, 7.84 along b and 14.2 along c, with a mean of 11.5. That leaves out a polar vibration that came out imaginary or at zero, so a real crystal's value may be far higher for a field along that vibration's dipole.", "The lowest optical vibration's kinetic energy is 64% Cl and 24% O, and the highest one's 94% O.", "By site, the lowest vibration's kinetic energy is 64% Cl, 13% O1 and 11% O2.", "The structure's symmetry forbids piezoelectricity."]}, "run_times": {"this_property": ["r²SCAN+rVV10 finite-difference Γ-point phonons with their ground state (24 atoms, 24 k-points): 2.0 min on 16 vCPUs (AMD EPYC).", "r²SCAN DFPT permittivity and Born charges with their ground state (24 atoms, 24 k-points, further k-points of its own for the field's response): 19 s on 16 vCPUs (AMD EPYC).", "Together these used 38 vCPU-minutes."]}}